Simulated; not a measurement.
{"formula": "Zn3(PO4)2", "space_group": "P2_1/c", "property": "spin–orbit splittings at the band edges", "method": {"name": "r²SCAN with spin–orbit coupling", "program": "dft", "known_error": "In our tests on 11 semiconductors with no atom heavier than tellurium, r²SCAN's split-off energies were typically 5% under the measured ones (in Carrier and Wei, arXiv:cond-mat/0403409), while its gaps are usually too narrow, and its spin splittings have had only one test against measurement (Sakano et al., arXiv:1205.3005)."}, "notes": ["The bands, and so the gap, were made self-consistent with spin–orbit coupling, with no atom moved.", "The crystal has an inversion, which with time reversal keeps every level twofold, so no band's spins are split.", "Coordinates of k are in the reciprocal axes of the conventional cell.", "The remaining notes are on the crystal's structure and ground state.", "A crystal with this formula and space group has been made, but this one began from another, predicted structure, and needn't have the same arrangement of atoms.", "The gap in r²SCAN is typically 20 to 30% too narrow, by our tests."], "caution": "The crystal's structure or ground state is in some doubt; see the notes after the results.", "structure": {"cell": {"a": 4.886, "b": 9.214, "c": 8.071, "beta": 126.95}, "sites": [["Zn", "2a", 0, 0, 0], ["Zn", "4e", 0.1515, 0.1295, 0.6592], ["P", "4e", 0.3402, 0.6837, 0.3392], ["O", "4e", 0.0858, 0.5867, 0.1517], ["O", "4e", 0.2113, 0.6594, 0.8032], ["O", "4e", 0.3114, 0.1786, 0.126], ["O", "4e", 0.381, 0.6213, 0.5314]], "relaxed_in": "r²SCAN", "starting_structure": "a calculated one from the Alexandria database"}, "values": {"r²SCAN_gap_without_the_coupling_eV": 3.78, "r²SCAN_gap_with_the_coupling_eV": 3.78, "valence_top_at": "zone-boundary point k = (0.5, 0, 0)", "conduction_bottom_at": "Γ", "valence_spin_splitting_meV": 0, "valence_spin_splitting_coefficient_α_eV_Å": 0, "conduction_spin_splitting_meV": 0, "conduction_spin_splitting_coefficient_α_eV_Å": 0}, "ground_state": {"method": "r²SCAN", "program": "dft", "energy_above_hull_meV_per_atom": 8, "magnetic_order": "none"}, "notes_on_the_results": {"notes": ["Without the coupling, neither edge is a threefold level that lies clear of the other bands, so no split-off energy is given.", "The remaining notes are on the crystal's structure and ground state.", "The crystal lies 8 meV per atom above another structure of this formula, a measured one (COD 1534346) in space group C2/c."]}, "run_times": {"this_property": ["r²SCAN+SOC single point with band energies (26 atoms, 36 k-points, with a search for the band edges over many further k-points): 14 s on 16 vCPUs (AMD EPYC)."]}}